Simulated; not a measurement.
{"formula": "Cs2CeBi2Se6", "space_group": "C2/m", "property": "orbital make-up of the electronic states", "method": {"name": "r²SCAN+rVV10, with Löwdin's projections of the states", "program": "our DFT code", "known_error": "In our tests on 61 crystals, our DFT code and VASP agreed within 0.05 eV on a centre and 1 point on a share nine times in ten, but another choice of orbitals often changes a share by 10 to 60% of itself, and typically moves a centre by 0.1 eV, or by 0.3 for an early metal's d and 0.7 for a metal's p."}, "notes": ["Our DFT code projects the states on free atoms' orbitals, made orthogonal by Löwdin's method, and our own script averages over energy, so counts and shares are approximate.", "A shell's centre is the mean energy of the middle 80% of its filled states, over all its element's atoms, and its marks are the means around their 10% and 90% points. Its count includes its share of the bonds, so a formally empty shell has one too.", "Energies are from the valence-band top, and states are counted down to −12 eV, or −17 for Cs 5p, Ce 5d, Bi 6s, Bi 6p and Se 4p. A shell may have gaps between its marks, so its centre is a mean and needn't be a level. Weight in a distant band can pull a mark far out, and the centre too.", "The shares of the highest filled and the lowest empty state are means over any states that are degenerate with them. Those within 0.3 eV can differ, since a flatter band nearby can outweigh that state.", "The rest of the states lies in shells that aren't named, such as most elements' outer s, or in no orbital, as between the atoms. Most metals' empty p shells aren't projected on, so their neighbours' counts and shares take in part of that weight.", "The empty d shell of Cs isn't projected on, so the other atoms' shares take in part of that weight.", "The d shell of Ce is wide enough to take in part of the neighbours' states, so its weight in the filled states can be too high.", "These states are calculated without spin–orbit coupling, which would split Bi 6p, Ce 4f, Cs 5p and Se 4p.", "The remaining notes are on the crystal's structure and ground state.", "r²SCAN leaves the 4f electron of trivalent Ce at the Fermi level, which can make an insulator a metal. A partly filled 4f shell has several states in r²SCAN, and a calculation can end in one that is up to 0.1 eV per atom above the lowest."], "caution": "The crystal's structure or ground state is in some doubt; see the notes after the results.", "values": {"filled_shells": {"Cs 5p": {"electrons_per_atom": 6.0, "centre_eV": -8.18, "lower_mark_eV": -8.5, "upper_mark_eV": -8.0}, "Ce 5d": {"electrons_per_atom": 2.1, "centre_eV": null, "lower_mark_eV": null, "upper_mark_eV": -0.7}, "Ce 4f": {"electrons_per_atom": 1.0, "centre_eV": -0.69, "lower_mark_eV": -1.4, "upper_mark_eV": -0.2}, "Bi 6s": {"electrons_per_atom": 2.0, "centre_eV": -9.77, "lower_mark_eV": -12.9, "upper_mark_eV": -3.0}, "Bi 6p": {"electrons_per_atom": 2.2, "centre_eV": null, "lower_mark_eV": null, "upper_mark_eV": -2.0}, "Se 4p": {"electrons_per_atom": 4.7, "centre_eV": -1.51, "lower_mark_eV": -3.4, "upper_mark_eV": -0.5}}, "shares_within_0.3_eV_of_the_valence_band_top_percent": {"Se 4p": 74, "Bi 6s": 11, "Ce 4f": 10, "Ce 5d": 2, "Bi 6p": 1, "the rest": 2}, "shares_within_0.3_eV_of_the_conduction_band_bottom_percent": {"Ce 4f": 96, "Se 4p": 2, "Bi 6p": 1}, "shares_of_the_highest_filled_state_percent": {"Se 4p": 76, "Bi 6s": 12, "Ce 4f": 10, "the rest": 2}, "shares_of_the_lowest_empty_state_percent": {"Ce 4f": 99}}, "structure": {"cell": {"a": 7.308, "b": 12.688, "c": 8.862, "beta": 106.58}, "sites": [["Cs", "4g", 0, 0.1694, 0], ["Ce", "2c", 0, 0, 0.5], ["Bi", "4h", 0, 0.3321, 0.5], ["Se", "4i", 0.2608, 0, 0.312], ["Se", "8j", 0.2285, 0.1624, 0.6891]], "relaxed_in": "r²SCAN+rVV10", "starting_structure": "a calculated one from the Alexandria database"}, "ground_state": {"method": "r²SCAN+rVV10", "program": "our DFT code", "energy_above_hull_meV_per_atom": 17, "magnetic_order": "none"}, "notes_on_the_results": {"notes": ["Part of Ce 5d lies far down, among the s bands, which pull its lower mark down to −11.8 eV, and can pull its centre too, which comes out at −2.96 eV, so neither is given as a value.", "Part of Bi 6p lies far down, among the s bands, which pull its lower mark down to −10.0 eV, and can pull its centre too, which comes out at −3.46 eV, so neither is given as a value.", "The highest energy at which Cs 5p holds most of the states is −7.91 eV, and the next band begins 4.10 eV above that.", "The remaining notes are on the crystal's structure and ground state.", "Spin–orbit coupling narrows the gap in r²SCAN+rVV10 little, if at all. In our tests on such compounds of Pb, Bi or Po, that gap was typically 20 to 30% narrower than HSE06's, which may itself be too wide.", "Its Ce comes out tetravalent, with no moment, which is doubtful in a compound without N, O, F or Cl: in our tests Ce was trivalent in all 30 such compounds that had a gap and a measured structure, though most of their formulas ask for that. So the real crystal, if it exists, may have moments on Ce, and then a narrower gap or none, whatever the method's usual error."]}, "run_times": {"this_property": ["Our DFT code, r²SCAN+rVV10 single point with density of states (11 atoms, 100 k-points, 567-point k-mesh for the density of states): 1.7 min on 16 vCPUs (Intel Xeon)."]}}